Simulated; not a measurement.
{"series": "Core levels of the products of the adsorption of water and the alcohols, ROH, on bare monoclinic ZrO₂(001)", "what_changes": "the group R", "about": "These values are gathered from the members' own records, and the series may have further members that aren't given here. A pair of members is compared in the methods that have both. The methods disagree on it if two put it in opposite orders, each by more than any stated margin, and it's otherwise too close to tell if one is within that margin. Signs are counted likewise. A percentage is null where the mean size is within the margin. Agreement between methods doesn't show that they're right.", "quantities": [{"quantity": "O 1s binding energy from the clean face's vacuum level, in eV", "methods_and_checks": ["Plane-wave PAW DFT in VASP 6.6.1, as the difference of total energies with and without a core hole, corrected on a surface for the hole's periodic images. Each functional takes the same structure, which r²SCAN+rVV10 in our DFT code relaxed, mostly from a learned potential's proposal. Each element's binding energies are tied to one measured line, so the functionals' agreement on their size shows little, and it's their changes between members that test them. The runs have a frozen core, and on our test molecules r²SCAN's 2p shifts of Al, Si, P and S were on average 6 to 7% larger than all-electron PySCF's, by up to 0.6 eV, and some metals' were off by as large a share or more. A small shift whose initial- and final-state parts nearly cancel can be off by a larger one. A member with unlike atoms of an element gives the sort that its note names. Unless the quantity names an element, that atom can be of another element from one member to the next, as the one that binds comes first. Outside metals each face has its own zero, its vacuum level, so a change of binding energy between faces includes that of their potentials, and spectra wouldn't show it as it stands. Members can differ in their site and coverage, and their own records have the known errors."], "members": [{"member": "MeOH", "note": "1s of O in CH3O, bonded to C, and to 2 Zr of the surface; its sort is unchecked against measurements", "r²SCAN": 536.93, "HSE06": 536.95, "PBEsol": 537.08}, {"member": "EtOH", "note": "1s of O in C2H5O, bonded to C, and to Zr of the surface; its sort is unchecked against measurements", "r²SCAN": 536.58, "HSE06": 536.54, "PBEsol": 536.71}], "agreement": {"margin": 0.1, "all methods": {"on_each_member's_sign": {"agree": 2, "disagree": 0}, "on_each_pair's_order": {"agree": 1, "disagree": 0}}, "HSE06 against r²SCAN": {"on_each_member's_sign": {"agree": 2, "disagree": 0}, "on_each_pair's_order": {"agree": 1, "disagree": 0}, "mean_difference": -0.01, "mean_absolute_difference_as_percent_of_the_mean_size": 0.0, "mean_absolute_difference_in_changes_between_members_as_percent_of_their_mean_size": 17.1}, "PBEsol against r²SCAN": {"on_each_member's_sign": {"agree": 2, "disagree": 0}, "on_each_pair's_order": {"agree": 1, "disagree": 0}, "mean_difference": 0.14, "mean_absolute_difference_as_percent_of_the_mean_size": 0.0, "mean_absolute_difference_in_changes_between_members_as_percent_of_their_mean_size": 5.7}}}, {"quantity": "shift of the named atom's line from the free molecule's, in eV", "methods_and_checks": ["Plane-wave PAW DFT in VASP 6.6.1, as the difference of total energies with and without a core hole, corrected on a surface for the hole's periodic images. Each functional takes the same structure, which r²SCAN+rVV10 in our DFT code relaxed, mostly from a learned potential's proposal. Each element's binding energies are tied to one measured line, so the functionals' agreement on their size shows little, and it's their changes between members that test them. The runs have a frozen core, and on our test molecules r²SCAN's 2p shifts of Al, Si, P and S were on average 6 to 7% larger than all-electron PySCF's, by up to 0.6 eV, and some metals' were off by as large a share or more. A small shift whose initial- and final-state parts nearly cancel can be off by a larger one. A member with unlike atoms of an element gives the sort that its note names. Unless the quantity names an element, that atom can be of another element from one member to the next, as the one that binds comes first. Outside metals each face has its own zero, its vacuum level, so a change of binding energy between faces includes that of their potentials, and spectra wouldn't show it as it stands. Members can differ in their site and coverage, and their own records have the known errors."], "members": [{"member": "MeOH", "note": "1s of O in CH3O, bonded to C, and to 2 Zr of the surface; counted from free MeOH's O bonded to H and C; its sort is unchecked against measurements", "r²SCAN": -2.17, "HSE06": -2.15, "PBEsol": -2.1}, {"member": "EtOH", "note": "1s of O in C2H5O, bonded to C, and to Zr of the surface; counted from free EtOH's O bonded to H and C; its sort is unchecked against measurements", "r²SCAN": -2.19, "HSE06": -2.22, "PBEsol": -2.12}], "agreement": {"margin": 0.1, "all methods": {"on_each_member's_sign": {"agree": 2, "disagree": 0}, "on_each_pair's_order": {"agree": 0, "disagree": 0, "too_close_to_tell": 1}}, "HSE06 against r²SCAN": {"on_each_member's_sign": {"agree": 2, "disagree": 0}, "on_each_pair's_order": {"agree": 0, "disagree": 0, "too_close_to_tell": 1}, "mean_difference": -0.005, "mean_absolute_difference_as_percent_of_the_mean_size": 1.1, "mean_absolute_difference_in_changes_between_members_as_percent_of_their_mean_size": null}, "PBEsol against r²SCAN": {"on_each_member's_sign": {"agree": 2, "disagree": 0}, "on_each_pair's_order": {"agree": 0, "disagree": 0, "too_close_to_tell": 1}, "mean_difference": 0.07, "mean_absolute_difference_as_percent_of_the_mean_size": 3.2, "mean_absolute_difference_in_changes_between_members_as_percent_of_their_mean_size": null}}}, {"quantity": "C 1s binding energy from the clean face's vacuum level, in eV", "methods_and_checks": ["Plane-wave PAW DFT in VASP 6.6.1, as the difference of total energies with and without a core hole, corrected on a surface for the hole's periodic images. Each functional takes the same structure, which r²SCAN+rVV10 in our DFT code relaxed, mostly from a learned potential's proposal. Each element's binding energies are tied to one measured line, so the functionals' agreement on their size shows little, and it's their changes between members that test them. The runs have a frozen core, and on our test molecules r²SCAN's 2p shifts of Al, Si, P and S were on average 6 to 7% larger than all-electron PySCF's, by up to 0.6 eV, and some metals' were off by as large a share or more. A small shift whose initial- and final-state parts nearly cancel can be off by a larger one. A member with unlike atoms of an element gives the sort that its note names. Unless the quantity names an element, that atom can be of another element from one member to the next, as the one that binds comes first. Outside metals each face has its own zero, its vacuum level, so a change of binding energy between faces includes that of their potentials, and spectra wouldn't show it as it stands. Members can differ in their site and coverage, and their own records have the known errors."], "members": [{"member": "MeOH", "note": "1s of C in CH3O, bonded to 3 H and O; its sort is unchecked against measurements", "r²SCAN": 291.7, "HSE06": 291.74, "PBEsol": 291.64}, {"member": "EtOH", "note": "1s of C in C2H5O, bonded to 2 H, O and C; its sort is unchecked against measurements", "r²SCAN": 291.65, "HSE06": 291.68, "PBEsol": 291.64}], "agreement": {"margin": 0.1, "all methods": {"on_each_member's_sign": {"agree": 2, "disagree": 0}, "on_each_pair's_order": {"agree": 0, "disagree": 0, "too_close_to_tell": 1}}, "HSE06 against r²SCAN": {"on_each_member's_sign": {"agree": 2, "disagree": 0}, "on_each_pair's_order": {"agree": 0, "disagree": 0, "too_close_to_tell": 1}, "mean_difference": 0.035, "mean_absolute_difference_as_percent_of_the_mean_size": 0.0, "mean_absolute_difference_in_changes_between_members_as_percent_of_their_mean_size": null}, "PBEsol against r²SCAN": {"on_each_member's_sign": {"agree": 2, "disagree": 0}, "on_each_pair's_order": {"agree": 0, "disagree": 0, "too_close_to_tell": 1}, "mean_difference": -0.035, "mean_absolute_difference_as_percent_of_the_mean_size": 0.0, "mean_absolute_difference_in_changes_between_members_as_percent_of_their_mean_size": null}}}, {"quantity": "shift from the substrate's own line, of a surface atom that the species has changed, in eV", "methods_and_checks": ["Plane-wave PAW DFT in VASP 6.6.1, as the difference of total energies with and without a core hole, corrected on a surface for the hole's periodic images. Each functional takes the same structure, which r²SCAN+rVV10 in our DFT code relaxed, mostly from a learned potential's proposal. Each element's binding energies are tied to one measured line, so the functionals' agreement on their size shows little, and it's their changes between members that test them. The runs have a frozen core, and on our test molecules r²SCAN's 2p shifts of Al, Si, P and S were on average 6 to 7% larger than all-electron PySCF's, by up to 0.6 eV, and some metals' were off by as large a share or more. A small shift whose initial- and final-state parts nearly cancel can be off by a larger one. A member with unlike atoms of an element gives the sort that its note names. Unless the quantity names an element, that atom can be of another element from one member to the next, as the one that binds comes first. Outside metals each face has its own zero, its vacuum level, so a change of binding energy between faces includes that of their potentials, and spectra wouldn't show it as it stands. Members can differ in their site and coverage, and their own records have the known errors."], "members": [{"member": "MeOH", "note": "3d5/2 of surface Zr bonded to 6 O, and to O of the species; its sort is unchecked against measurements", "r²SCAN": 0.34, "HSE06": 0.35, "PBEsol": 0.33}, {"member": "EtOH", "note": "3d5/2 of surface Zr bonded to 4 O, and to O of the species; its sort is unchecked against measurements", "r²SCAN": -0.35, "HSE06": -0.35, "PBEsol": -0.31}], "agreement": {"margin": 0.1, "all methods": {"on_each_member's_sign": {"agree": 2, "disagree": 0}, "on_each_pair's_order": {"agree": 1, "disagree": 0}}, "HSE06 against r²SCAN": {"on_each_member's_sign": {"agree": 2, "disagree": 0}, "on_each_pair's_order": {"agree": 1, "disagree": 0}, "mean_difference": 0.005, "mean_absolute_difference_as_percent_of_the_mean_size": 1.4, "mean_absolute_difference_in_changes_between_members_as_percent_of_their_mean_size": 1.4}, "PBEsol against r²SCAN": {"on_each_member's_sign": {"agree": 2, "disagree": 0}, "on_each_pair's_order": {"agree": 1, "disagree": 0}, "mean_difference": 0.015, "mean_absolute_difference_as_percent_of_the_mean_size": 7.2, "mean_absolute_difference_in_changes_between_members_as_percent_of_their_mean_size": 7.2}}}]}